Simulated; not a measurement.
{"material": "amorphous Sb₁₈Ge₁₄Te₅₁Se₁₇", "family": "infrared chalcogenide glasses", "design": {"base": "Te", "second": "Ge", "second_percent": 14, "third": "Se", "third_percent": 17, "fourth": "Sb", "fourth_percent": 18}, "nominal_atomic_percent": {"Ge": 14.0, "Sb": 18.0, "Se": 17.0, "Te": 51.0}, "method": "One cell of this glass, which learned potentials quenched from the melt and DFT then relaxed. One cell's values scatter about the glass's. The melts were cooled under a load, which was chosen to bring six trial glasses near their measured densities. So fast a quench leaves more disorder than a real glass has, and the composition may really crystallise or unmix. VASP then calculated the cells in r²SCAN+rVV10 at one k-point, without spin. A cell counts as relaxed if no force is over 0.15 eV/Å. A learned potential proposes how the ions follow a strain or a field, and directions in which it slides are pinned. That can leave one cell's modulus a fifth too high. The moduli are Voigt's averages, an upper bound. Neighbours are counted within 0.4 Å of the sum of their covalent radii but not across four-membered rings, and their means are over the atoms. The mean bond length averages each kind of bond's median. The formation energy is from the elements' crystals and molecules, whose runs had their own cutoff and k-meshes, with no correction. The electrons' responses are plain r²SCAN's. The spectrum is of independent electrons on a finer mesh, with the empty bands raised by HSE06's shift. Tauc's line is fitted where α is 100,000 to 400,000 per cm. The index is at 1550 nm, from that spectrum alone. The index leaves out the defects' absorption, below the Tauc gap or under 0.25 eV in r²SCAN. A nearly gapless cell's index can be a fifth from the others'.", "check_against_measurements": {"summary": "Against measurements on chalcogenide films and glasses, this method's mean error, and its root-mean-square error in a change, were: density 3% low and 4% (32 cases, and 1 with no value); Young's modulus 14% low and 20% (32 cases); index 7% high and 11% (18 cases); dielectric constant κ 4% high and 24% (8 cases, and 2 with no value); Tauc gap 22% low and 29% (27 cases). Over amorphous materials of all sorts, they were 1% high and 2% for 50 bond lengths, and 1% high and 13% for 53 coordination numbers. Between like materials the Tauc gap did no better than predicting no change. There were too few cases to judge dielectric constant κ. No formation energy or thermal conductivity was compared.", "properties": {"density": {"bar": "met", "least_change_taken_as_resolved": "10%"}, "Young's modulus": {"bar": "missed, with an error in a change of 20%, against a bar of 13% and 44% for predicting no change", "least_change_taken_as_resolved": "22%"}, "refractive index": {"bar": "missed, with an error in a change of 11%, against a bar of 3.5% and 22% for predicting no change", "least_change_taken_as_resolved": "13%"}, "mean bond length": {"bar": "missed, with an error in a change of 2.7% among films, against a bar of 2% and 22% for predicting no change", "least_change_taken_as_resolved": "4%"}, "mean coordination number": {"bar": "missed, with an error in a change of 13% (15% among films), against a bar of 10% and 69% for predicting no change", "least_change_taken_as_resolved": "17%"}}, "failed": {"Tauc gap, between like materials": "an error in a change of 29%, against a bar of 9% and 24% for predicting no change"}}, "doubts": ["Its gap in r²SCAN is under 0.25 eV on the spectrum's finer mesh, and defect levels often inflate such a cell's ε∞, which here is 14.9."], "atoms_in_the_cell": {"Ge": 14, "Sb": 18, "Se": 17, "Te": 51}, "density_g_per_cm3": 5.348, "youngs_modulus_gpa": 19.298, "mean_coordination": 2.58, "mean_bond_length_angstrom": 2.697, "formation_energy_ev_per_atom": -0.029, "static_dielectric_constant": 25.801, "refractive_index": 4.073, "tauc_gap_ev": 0.896, "bulk_modulus_gpa": 15.618, "shear_modulus_gpa": 7.456, "electronic_dielectric_constant": 14.87, "hse06_gap_between_levels_at_gamma_ev": 0.603, "failures": [], "structure_from_the_learned_potential": {"cubic_cell_side_angstrom": 14.949, "positions_angstrom": {"Ge": [[14.846, 10.891, 12.331], [8.052, 14.768, 8.949], [4.812, 2.136, 10.84], [0.739, 8.262, 5.038], [1.752, 13.036, 13.921], [13.745, 9.326, 1.693], [0.586, 12.376, 2.152], [7.944, 2.336, 9.188], [11.547, 3.312, 7.514], [14.925, 0.259, 4.902], [13.084, 14.871, 7.644], [2.495, 4.636, 12.451], [8.877, 8.14, 8.286], [2.756, 10.04, 10.053]], "Sb": [[14.903, 3.975, 6.262], [10.563, 0.825, 11.987], [12.07, 8.117, 6.508], [10.038, 5.627, 10.767], [5.395, 13.212, 11.924], [2.978, 0.282, 3.07], [0.454, 2.103, 11.443], [7.246, 7.398, 4.441], [11.041, 3.64, 14.947], [5.72, 13.841, 6.041], [6.542, 0.411, 1.996], [14.039, 5.281, 13.468], [3.994, 5.641, 1.649], [10.934, 14.122, 0.607], [10.275, 11.76, 8.255], [3.42, 5.601, 6.382], [13.467, 11.762, 5.434], [5.551, 8.554, 11.462]], "Se": [[3.817, 10.45, 12.163], [11.808, 1.405, 8.973], [12.999, 5.117, 0.876], [0.831, 9.654, 3.139], [1.476, 2.862, 13.722], [5.853, 13.967, 8.769], [3.884, 14.026, 13.959], [12.401, 3.494, 12.497], [4.774, 4.204, 12.038], [0.996, 12.914, 11.647], [9.38, 7.028, 6.221], [6.342, 0.821, 12.103], [14.61, 9.164, 6.939], [5.681, 2.832, 8.706], [7.8, 6.632, 9.798], [1.198, 13.218, 4.508], [4.182, 8.326, 9.224]], "Te": [[3.86, 1.0, 5.755], [13.155, 12.474, 8.604], [0.951, 4.658, 10.344], [1.36, 6.389, 1.001], [9.012, 0.838, 14.326], [4.285, 2.059, 1.179], [4.097, 11.52, 6.4], [6.476, 12.408, 14.42], [12.674, 7.693, 12.686], [2.72, 0.748, 10.322], [12.111, 7.735, 3.347], [9.33, 13.89, 3.073], [9.704, 4.984, 2.568], [0.577, 14.654, 0.616], [4.834, 8.22, 2.528], [9.653, 8.171, 2.026], [9.703, 1.769, 3.418], [9.141, 11.466, 14.285], [5.111, 13.144, 2.977], [12.273, 11.353, 12.553], [9.011, 3.774, 7.325], [3.688, 4.162, 3.976], [2.54, 7.025, 13.529], [6.907, 5.788, 14.288], [10.079, 6.827, 13.335], [6.144, 6.039, 6.735], [8.759, 10.925, 2.079], [6.656, 8.367, 0.281], [12.484, 3.037, 5.113], [12.405, 1.52, 1.419], [7.148, 4.258, 1.732], [7.592, 10.406, 10.914], [1.081, 10.58, 14.672], [12.73, 14.084, 12.931], [10.823, 10.625, 5.612], [7.033, 2.025, 4.309], [2.462, 12.168, 8.525], [3.288, 8.238, 5.562], [8.463, 3.379, 11.565], [14.806, 5.997, 4.174], [0.577, 0.786, 7.416], [12.375, 14.464, 5.09], [13.099, 5.25, 8.295], [7.048, 10.144, 4.931], [0.315, 9.101, 10.521], [9.298, 14.055, 6.783], [7.36, 10.27, 7.982], [0.726, 2.315, 3.559], [11.206, 8.758, 9.29], [9.227, 13.5, 10.912], [12.9, 11.867, 2.445]]}}, "structure_relaxed_by_dft": {"cubic_cell_side_angstrom": 15.086, "positions_angstrom": {"Ge": [[14.933, 11.084, 12.368], [8.198, 14.957, 8.962], [4.874, 2.248, 10.86], [0.666, 8.269, 5.09], [1.676, 13.253, 13.974], [13.709, 9.384, 1.778], [0.528, 12.604, 2.0], [8.079, 2.381, 9.227], [11.738, 3.305, 7.549], [15.043, 0.272, 4.82], [13.289, 14.968, 7.693], [2.567, 4.696, 12.577], [9.007, 8.211, 8.408], [2.797, 10.216, 10.213]], "Sb": [[0.02, 4.025, 6.127], [10.626, 0.822, 11.994], [12.22, 8.275, 6.667], [10.188, 5.645, 10.895], [5.357, 13.467, 12.092], [3.07, 0.314, 3.114], [0.514, 2.125, 11.568], [7.346, 7.369, 4.47], [11.191, 3.603, 0.07], [5.826, 13.878, 6.099], [6.636, 0.23, 1.921], [14.191, 5.256, 13.761], [3.892, 5.611, 1.643], [10.845, 14.06, 0.48], [10.531, 11.913, 8.402], [3.495, 5.8, 6.46], [13.705, 11.823, 5.263], [5.484, 8.609, 11.619]], "Se": [[3.845, 10.544, 12.349], [11.988, 1.387, 9.018], [12.984, 5.254, 0.962], [0.566, 9.831, 3.329], [1.632, 2.864, 13.825], [5.976, 14.174, 8.755], [3.841, 14.146, 14.136], [12.606, 3.402, 12.788], [4.835, 4.323, 12.061], [0.96, 13.114, 11.684], [9.504, 7.208, 6.286], [6.332, 0.922, 12.181], [14.8, 9.122, 7.07], [5.814, 2.927, 8.743], [7.972, 6.674, 9.928], [1.151, 13.345, 4.386], [4.233, 8.532, 9.316]], "Te": [[4.044, 1.005, 5.775], [13.402, 12.61, 8.708], [0.894, 4.753, 10.574], [1.3, 6.562, 1.045], [9.132, 0.922, 14.392], [4.392, 2.045, 1.262], [4.012, 11.702, 6.473], [6.659, 12.562, 14.464], [12.864, 7.622, 12.76], [2.774, 0.863, 10.324], [12.039, 7.96, 3.472], [9.288, 13.914, 2.965], [9.776, 4.517, 2.778], [0.551, 14.905, 0.596], [4.936, 8.137, 2.494], [9.735, 8.512, 1.978], [9.906, 1.622, 3.503], [9.331, 11.792, 14.245], [5.079, 13.204, 2.935], [12.335, 11.522, 12.632], [9.199, 3.821, 7.385], [3.667, 4.275, 4.107], [2.662, 7.06, 13.72], [7.08, 5.636, 14.545], [10.283, 6.843, 13.463], [6.231, 6.257, 6.818], [8.282, 10.819, 2.586], [6.77, 8.256, 0.264], [12.681, 2.988, 5.139], [12.361, 1.475, 1.652], [7.156, 4.142, 1.876], [7.635, 10.432, 11.082], [0.971, 10.805, 14.754], [12.782, 14.241, 13.082], [10.988, 10.77, 5.728], [7.096, 1.847, 4.249], [2.564, 12.368, 8.716], [3.24, 8.367, 5.454], [8.567, 3.394, 11.632], [14.811, 6.096, 4.082], [0.63, 0.808, 7.31], [12.518, 14.526, 5.148], [13.334, 5.219, 8.282], [6.945, 10.143, 4.998], [0.361, 9.246, 10.611], [9.49, 14.142, 6.841], [7.529, 10.403, 8.313], [0.698, 2.31, 3.44], [11.35, 8.874, 9.42], [9.168, 13.653, 11.001], [12.945, 12.027, 2.403]]}}, "run_times": ["melt and quench on a learned NEP in LAMMPS, and an anneal on PET-MAD-S 1.6, 6 runs (100 atoms): 845 to 941 s each on 4 vCPUs (AMD EPYC, Intel Xeon).", "r²SCAN+rVV10 relaxation in VASP, 6 runs (100 atoms): 514 to 1,586 s each on 16 vCPUs (AMD EPYC, Intel Xeon).", "r²SCAN response to a field in VASP, 4 runs (100 atoms): 1,317 to 5,412 s each on 16 vCPUs (AMD EPYC, Intel Xeon).", "r²SCAN+rVV10 force constants in VASP, 4 runs (100 atoms): 605 to 1,102 s each on 16 vCPUs (AMD EPYC).", "r²SCAN+rVV10 elastic constants in VASP, 6 runs (100 atoms): 1,026 to 1,437 s each on 16 vCPUs (AMD EPYC, Intel Xeon).", "HSE06 levels in VASP, 4 runs (100 atoms): 170 to 281 s each on 16 vCPUs (AMD EPYC, Intel Xeon).", "r²SCAN optical spectrum in VASP, 4 runs (100 atoms): 414 to 620 s each on 16 vCPUs (Intel Xeon)."]}